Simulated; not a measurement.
{"formula": "PbO", "space_group": "Pbcm", "property": "point defect", "of": {"defect": "interstitial Pb"}, "method": {"name": "HSE06 supercell at one k-point, with the atoms held where r²SCAN+rVV10 left them after a search in PBEsol, and corrected for its size", "program": "VASP 6.6.1, with our DFT code for the band gap and the permittivities, and pydefect 0.10.1 for the correction", "known_error": "This sort of defect wasn't checked systematically, but donors' levels deeper than 0.1 eV were 0.3 eV from measured ones on average, and anion vacancies' 0.5 eV."}, "notes": ["Charges from +4 to 0 were calculated, in a supercell of 64 atoms whose images lie 11.1 Å apart. There, at one mean-value k-point, away from Γ, VASP relaxed 15 defect structures with PBEsol, and then, with r²SCAN+rVV10, the best at each charge that the defect held. A relaxation stops, often at its first step in the second functional, once it is predicted to gain under 4 meV more in the first or 8 meV in the second, and that gain is counted. One that runs out of steps may have up to 50 meV left. The size correction (after Kumagai and Oba) uses a static permittivity of 9 to over 200 by axis.", "Each charge's spin was chosen in PBEsol, at a k-point that splits degenerate levels, so a higher one may be the true one. Only the nearest neighbours are listed, so longer bonds may be left out.", "The remaining notes are on the crystal's structure and ground state.", "The gap in r²SCAN+rVV10 is typically 20 to 30% too narrow, by our tests.", "With spin–orbit coupling a gap in r²SCAN+rVV10 is usually too narrow, so it needn't be nearer the real one than the gap without."], "caution": "Some of these results are doubtful; see the notes after them.", "values": {"host_band_gap_eV": 2.96, "stable_charges": [4, 3, 2, 1, 0], "further_charges_may_be_stable": true, "transition_levels": [{"charges": "+4/+3", "above_valence_band_eV": 0.47, "below_conduction_band_eV": 2.49}, {"charges": "+3/+2", "above_valence_band_eV": 0.56, "below_conduction_band_eV": 2.4}, {"charges": "+2/+1", "above_valence_band_eV": 2.1, "below_conduction_band_eV": 0.85}, {"charges": "+1/0", "above_valence_band_eV": 2.19, "below_conduction_band_eV": 0.77}]}, "structure": {"cell": {"a": 5.93, "b": 5.509, "c": 4.706}, "sites": [["Pb", "4d", 0.2298, 0.0109, 0.25], ["O", "4d", 0.1329, 0.407, 0.25]], "relaxed_in": "r²SCAN+rVV10", "starting_structure": "a measured one from the Crystallography Open Database"}, "ground_state": {"method": "r²SCAN+rVV10", "program": "our DFT code", "energy_above_hull_meV_per_atom": 0, "magnetic_order": "none"}, "notes_on_the_results": {"notes": ["VASP then ran HSE06 on five of the defect's structures and on the perfect cell, with the atoms held. Those are the states that were stable in r²SCAN or might become so, and the hybrid hasn't tested any other charge. The valence-band top is the perfect cell's highest level, moved by r²SCAN's step from its k-point to the true top, and the gap of 3.0 eV is HSE06's by our DFT code. These values leave out spin–orbit coupling, which narrows the ground state's gap by 0.12 eV.", "As the Fermi level rises through the gap, the defect's charge goes from +4 to +3, then +2, then +1, then 0. (+4/+3) lies 0.47 eV above the valence-band top and 2.49 eV below the conduction-band bottom. (+3/+2) lies 0.56 eV above the valence-band top and 2.40 eV below the conduction-band bottom. (+2/+1) lies 2.10 eV above the valence-band top and 0.85 eV below the conduction-band bottom. (+1/0) lies 2.19 eV above the valence-band top and 0.77 eV below the conduction-band bottom. No negative state was found to be stable in the gap.", "Counting from the valence-band top, the study from r²SCAN+rVV10's energies, in the same gap, has (+4/+3) at 0.48 eV; (+3/+2) at 0.61 eV; (+2/+1) at 2.05 eV; (+1/0) at 2.13 eV.", "At a charge of +2, it has 1 O at 2.34 Å, and one Pb atom has moved 0.8 Å away from it. At a charge of +1, with one unpaired electron and 53% of the atoms' spin on three Pb, it has 4 O at 2.33 to 2.37 Å, and 2 Pb atoms have moved 1.1 to 1.2 Å away from it. At a charge of +3, with one unpaired electron and 56% of the atoms' spin on three Pb and three O, it has 2 O at 2.23 to 2.31 Å, and one Pb atom has moved 0.9 Å away from it. At a charge of 0, it has 4 O at 2.38 to 2.49 Å, and 2 Pb atoms have moved 1.2 Å away from it. At a charge of +4, it has 2 O at 2.19 to 2.26 Å, and 2 Pb atoms have moved 0.7 to 0.9 Å away from it.", "No run was made at a negative charge, since the search stops where PBEsol shows no level of the defect's own for more electrons, so such a state isn't ruled out.", "The charges +3 and +1 are stable by 0.05 eV at most, which is within this method's error, so they may not all be stable. In such a compound of Pb, HSE06's gap may be too wide as well as too narrow, and the levels' depths err with it."]}, "run_times": {"this_property": ["Our DFT code, r²SCAN single point, 2 runs (8 atoms): 4 s (240 k-points) and 5 s (72 k-points) on 4 vCPUs (AMD EPYC 9R45).", "Our DFT code, r²SCAN single point with band energies, 5 runs (8 atoms): from 4 s (72 k-points, bands at 15 k-points) to 12 s (72 k-points, bands at 49 k-points) on 4 vCPUs, summing to 36 s.", "Our DFT code, HSE06 single point with band energies (8 atoms, 64 k-points, bands at 5 k-points): 53 s on 16 vCPUs (AMD EPYC).", "Our DFT code, r²SCAN DFPT Γ-point phonons, permittivity and Born charges with their ground state (8 atoms, 96 k-points, further k-points of its own for the field's response): 20 s on 16 vCPUs (AMD EPYC).", "Our DFT code, r²SCAN DFPT Γ-point phonons with their ground state (8 atoms, 384 k-points): 33 s on 16 vCPUs (AMD EPYC).", "pydefect, finite-size charge corrections, 21 runs: 2 to 4 s each on 4 vCPUs (AMD EPYC), summing to 69 s.", "Its runs, timed or not, include those on the perfect crystal, and the semilocal search for the defect's structures."]}}